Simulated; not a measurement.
{"material": "amorphous Fe₅₂Cr₂₅B₂₃", "nominal_atomic_percent": {"B": 23.0, "Cr": 25.0, "Fe": 52.0}, "how_its_cells_were_made": "The learned potential PET-OMat-S 1.0 cooled 4 melts of about 100 atoms (starting temperature 2400 to 2600 K) at 65 to 72 K/ps, with its pressure corrected to DFT's, to 45% of their starting temperature, and then to 300 K in a few ps. VASP, in r²SCAN at one k-point, with collinear spin from a ferromagnetic start, then relaxed each glass's atoms and volume at 0 K. So fast a quench leaves more disorder than a real glass has, and the composition may really crystallise or unmix.", "cell": "Number 3 of 4. One cell's values scatter about the glass's.", "atoms_in_the_cell": {"B": 22, "Cr": 24, "Fe": 50}, "structure": {"method": "A learned potential's quench, relaxed in r²SCAN by VASP.", "cubic_cell_side_angstrom": 10.035, "positions_angstrom": {"B": [[2.77, 3.68, 6.69], [9.56, 1.99, 9.95], [2.87, 8.1, 1.34], [1.02, 6.07, 4.89], [8.99, 7.35, 2.39], [7.03, 3.6, 0.71], [0.94, 6.02, 8.54], [6.91, 0.74, 2.63], [0.94, 8.91, 5.46], [8.56, 4.07, 6.59], [8.51, 7.05, 5.96], [9.01, 8.49, 0.92], [3.78, 5.39, 2.6], [0.78, 4.37, 4.45], [0.63, 4.55, 1.3], [5.14, 4.72, 5.23], [9.99, 0.86, 7.27], [8.04, 1.32, 3.97], [9.74, 1.36, 3.19], [3.68, 7.47, 9.89], [6.59, 4.97, 4.04], [6.01, 2.2, 7.7]], "Cr": [[7.11, 7.45, 1.38], [0.36, 5.89, 2.87], [9.59, 6.34, 0.4], [5.33, 1.1, 3.97], [2.06, 6.16, 0.53], [7.48, 9.39, 5.21], [3.6, 9.02, 3.3], [2.95, 5.03, 5.05], [8.91, 5.25, 4.88], [3.54, 1.87, 7.81], [9.14, 8.84, 6.91], [4.64, 9.84, 1.35], [7.16, 3.98, 8.16], [4.3, 9.07, 7.35], [3.84, 2.57, 5.31], [6.73, 7.53, 7.17], [1.77, 9.57, 7.19], [1.26, 3.67, 9.39], [7.4, 1.96, 9.38], [2.76, 7.63, 5.36], [7.16, 9.81, 0.68], [2.87, 0.37, 5.25], [8.88, 5.85, 7.85], [8.57, 9.44, 2.87]], "Fe": [[9.97, 0.28, 1.09], [9.27, 2.81, 5.11], [8.33, 1.86, 1.66], [5.18, 8.6, 5.22], [1.08, 2.34, 1.5], [2.11, 4.19, 2.83], [0.64, 8.26, 9.21], [6.88, 5.47, 6.15], [8.05, 5.3, 2.25], [6.08, 8.78, 3.03], [4.99, 6.48, 4.01], [3.54, 3.99, 0.99], [8.96, 3.94, 0.22], [2.7, 7.19, 8.1], [8.02, 7.95, 9.14], [4.75, 3.78, 3.44], [5.56, 8.16, 9.39], [3.31, 1.82, 0.2], [1.41, 2.31, 4.17], [0.84, 4.56, 6.62], [5.73, 4.94, 1.69], [9.08, 0.1, 8.96], [9.77, 7.81, 4.4], [7.43, 7.05, 3.98], [6.6, 3.12, 5.53], [9.47, 2.81, 8.01], [5.64, 2.09, 1.42], [7.1, 3.15, 3.16], [2.19, 0.04, 1.32], [5.23, 0.73, 9.18], [5.19, 3.35, 9.43], [3.06, 9.38, 9.37], [9.78, 0.52, 5.21], [1.23, 1.12, 9.09], [4.64, 7.1, 1.62], [9.6, 3.55, 2.89], [0.66, 7.06, 6.68], [4.61, 6.38, 6.65], [2.46, 6.82, 3.15], [3.33, 1.82, 2.74], [8.01, 1.45, 6.73], [4.81, 5.8, 9.15], [0.86, 8.13, 1.89], [1.43, 2.11, 6.67], [2.84, 4.85, 8.31], [4.83, 4.01, 7.12], [6.87, 9.81, 7.91], [7.11, 5.63, 9.79], [1.19, 9.95, 3.46], [5.42, 0.86, 6.35]]}}, "density": {"method": "The volume that VASP's r²SCAN gave after the learned potential's quench.", "known_error": "Against 31 measured amorphous metals it was 3% high on average, and its root-mean-square error in a change was 9%.", "g_per_cm3": 7.03}}